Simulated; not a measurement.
{"subject": "Diffusion of one Os adatom on Ti(0001)", "series": ["Adatoms on Ti(0001), in which the adatom changes", "Os adatoms on metals' close-packed faces, in which the substrate's metal changes"], "substrate": "The cell has Ti₆₄ and one adatom, in 11.60 × 11.60 Å at 60°, and is 22.2 Å high. It was cut from the hcp crystal (a = 2.901 Å in PBEsol, and r²SCAN+rVV10's c/a of 1.580), with close-packed rows along x, and its lowest 32 atoms are held. In PBEsol the slab's moments of over 0.3 μB are all parallel. The clean slab was relaxed in each semilocal method, also from one random shake, which found nothing lower by over 0.02 eV. No other reconstruction was tried, whatever the real face does.", "method": {"PBEsol": "Plane-wave PAW in the DFT code, with a cutoff of 420 eV (the middle of a smooth one), 3 × 3 k-points centred on Γ, Gaussian smearing of 0.15 eV extrapolated to zero, and a dipole correction. Spin is collinear, with a free moment. Each site and saddle is converged to 0.03 eV/Å on DFT's own forces, and each saddle's DFT curvature along its path is negative or nearly zero, unless a doubt says otherwise. Forces had an SCF tolerance of 1e-6 eV an atom, which is looser than the default. Each energy had the default, and the program's search for lower electronic states. In a magnetic slab that search keeps the order of the slab's moments.", "r²SCAN+rVV10": "Converged in the same way at its own lattice constant (+0.9%), with a cutoff of 570 eV. Its points began at PBEsol's, and it had no search of its own for other sites or paths.", "RPBE": "Converged in the same way at its own lattice constant (+2.3%), with a cutoff of 420 eV. Its points began at PBEsol's, and it had no search of its own for other sites or paths.", "search": "The learned potential PET-MAD-S v1.6.0 and then PET-OMAD-S v1.0.0, corrected to this case's 17 PBEsol points, proposed the structures. From 6 unlike places it found 2 sites and traced 2 paths between sites, and 6 exchanges with one surface atom, of which DFT followed the lowest if it came within about 0.6 eV of the hops. Every energy here is DFT's, but which sites a saddle joins, and the stability of each point in other directions, rest on that corrected potential. An exchange that DFT didn't follow can still end far below the adatom's lowest site.", "left_out": "The energies have no zero-point or thermal part, and no spin–orbit coupling. The cell is neutral, and the surface has no defects but those named."}, "known_errors": ["Against 87 measured barriers on flat faces, mostly of metals, r²SCAN+rVV10's median error is 26% (0.08 eV), more often too high than too low, which misses our mark of 20%. Between cases that share an adatom or a substrate and differ by over 0.1 eV, it has the right order in 169 of 186 pairs, with a mean error of 47% of the mean difference. The measurements have errors too, and those of different laboratories sometimes differ severalfold. On the 67 that all three have, the median errors are 25% in r²SCAN+rVV10, 26% in PBEsol and 19% in RPBE.", "Against 26 measured adsorption energies of metal atoms, nearly all on metals, r²SCAN+rVV10's median error is 26% (0.53 eV; always guessing the measured median gives 15%), and it binds too strongly in 21. That misses our mark of 10%.", "A harder search from other starts, begun on another potential, was made for 24 random cases of this sort. It changed none of 31 barriers by over 0.03 eV, and 2 more had a value in only one of the searches. Rearranged structures are only met by chance, and it met one over 0.1 eV below the usual search's lowest in 1 of those cases. In one its lowest site was 1.6 eV (20%) higher.", "In 15 random cases on flat metals, two more layers with a finer k-mesh and more vacuum changed barriers by a mean of 0.01 eV (2% of their mean size) and at most 0.03 eV, and adsorption energies by a mean of 0.04 eV (1% or less of their mean size) and at most 0.14 eV. In 1 case the larger cell gave no barrier. In one more the two cells' lowest sites were unlike structures, 2.8 eV apart.", "In 11 random cases on flat metals, a wider cell changed barriers by a mean of 0.01 eV (3% of their mean size) and at most 0.07 eV, and adsorption energies by a mean of 0.04 eV (1% of their mean size) and at most 0.11 eV. In one more the two cells' lowest sites were unlike structures, 1.1 eV apart."], "meanings": "An adsorption energy is from the clean slab and the free atom, and is negative where the atom binds. A barrier for hopping is the highest saddle on the lowest route that was found from the adatom's lowest site to a copy of it, less that site's energy. A structure counts as rearranged, and not as a site, if an atom of the slab has left its place, or if the adatom lies over 2 Å below where it would touch the slab from above (by covalent radii).", "doubts": ["Some of these results are doubtful; see the notes after them."], "energies_eV": {"barrier for hopping, in the easiest direction": {"PBEsol": 0.326, "r²SCAN+rVV10": 0.238, "RPBE": 0.273}, "adsorption energy": {"PBEsol": -9.066, "r²SCAN+rVV10": -7.755, "RPBE": -7.439}}, "agreement_between_methods": ["The barrier for hopping spans 0.088 eV among these 3 methods, or 32% of their mean size.", "The adsorption energy spans 1.627 eV among these 3 methods, or 20% of their mean size.", "They agree on the sign of each energy that more than one of them gives."], "rates_per_second": {"about": "At 25, 100, 250 and 400 °C, for crossing one copy of that saddle from the site that its barrier counts from, by transition-state theory with no tunnelling or recrossing. Every method takes PBEsol's prefactors, which treat the adatom alone, on a held slab, as a quantum harmonic oscillator. The prefactors haven't been checked against measurements, and an error of 0.1 eV in a barrier changes a rate 49-fold at 25 °C and 5.6-fold at 400 °C.", "hopping, in the easiest direction": {"prefactor": "1.9e12, 1.9e12, 1.9e12, 1.9e12 (from vibrations of 1.7, 2.8 and 5.3 THz at the site, and 2.7 and 5.1 THz across the saddle)", "PBEsol": "5.8e6, 7.4e7, 1.3e9, 6.7e9", "r²SCAN+rVV10": "1.8e8, 1.1e9, 9.5e9, 3.1e10", "RPBE": "4.5e7, 3.8e8, 4.4e9, 1.7e10", "fastest_over_slowest": "31, 15, 7, 4.6"}}, "routes_in_PBEsol": {"barrier for hopping, in the easiest direction": "Routes of this height span the whole plane. On the corrected potential one of them has 3 moves, of 2.1, 0.5 and 0.5 Å, and advances by (-1.4, 2.5) Å."}, "sites_and_saddles_in_PBEsol": {"lowest site": {"place": "0.3 Å from a bridge", "nearest_neighbours_A": "2 Ti at 2.31, 1 Ti at 2.48", "height_over_the_clean_slab's_outermost_atom_A": 1.55, "most_displaced_atom_of_the_slab": "Ti, by 0.32 Å", "adatom's_Hirshfeld_moment_muB_along_the_top_layer's": 0.0, "change_in_the_work_function_eV": -0.07, "atoms_around_the_adatom_A": "Os 0.00 0.00 0.00; Ti -1.06 1.12 -1.72; Ti 0.43 -1.48 -1.72; Ti 1.76 1.01 -1.43; Ti -2.25 -1.30 -1.34; Ti 0.45 3.57 -1.49; Ti 3.32 -1.39 -1.50; Ti -1.05 -0.61 -3.83"}, "saddle of the hop": {"energy_over_the_lowest_site_eV": 0.326, "place": "0.4 Å from an hcp hollow (above an atom of the second layer)", "nearest_neighbours_A": "1 Ti at 2.27, 2 Ti at 2.41", "height_over_the_clean_slab's_outermost_atom_A": 1.56, "most_displaced_atom_of_the_slab": "Ti, by 0.33 Å", "adatom's_Hirshfeld_moment_muB_along_the_top_layer's": 0.0, "change_in_the_work_function_eV": -0.05, "adatom's_rough_share_of_the_motion_along_the_path": 0.62, "atoms_around_the_adatom_A": "Os 0.00 0.00 0.00; Ti 0.00 1.26 -1.89; Ti -1.38 -1.30 -1.49; Ti 1.38 -1.30 -1.49; Ti 2.79 1.21 -1.37; Ti -2.79 1.21 -1.37; Ti 0.00 -0.58 -3.86"}, "other site 1": {"energy_over_the_lowest_site_eV": 0.007, "place": "an fcc hollow (above no atom of the second layer)", "nearest_neighbours_A": "3 Ti at 2.34", "height_over_the_clean_slab's_outermost_atom_A": 1.55, "most_displaced_atom_of_the_slab": "Ti, by 0.17 Å", "adatom's_Hirshfeld_moment_muB_along_the_top_layer's": 0.0, "change_in_the_work_function_eV": -0.06, "atoms_around_the_adatom_A": "Os 0.00 0.00 0.00; Ti 0.00 -1.66 -1.65; Ti 1.44 0.83 -1.65; Ti -1.44 0.83 -1.65; Ti 2.79 -1.61 -1.43; Ti -2.79 -1.61 -1.43; Ti 0.00 3.23 -1.43; Ti 1.48 -0.86 -3.79; Ti -1.48 -0.85 -3.79; Ti 0.00 1.71 -3.79"}}, "clean_surface": {"work_function_eV": {"PBEsol": 4.47, "r²SCAN+rVV10": 4.04, "RPBE": 4.0}, "top_layer's_d_band_centre_from_the_Fermi_level_eV": {"PBEsol": {"Ti": 1.05}}, "largest_Hirshfeld_moment_of_an_atom_muB": {"PBEsol": 0.77, "r²SCAN+rVV10": 1.68, "RPBE": 1.19}}, "free_atom": {"moment_muB": {"PBEsol": 4.0, "r²SCAN+rVV10": 4.0, "RPBE": 4.0}}, "notes_on_the_results": {"doubts": ["For the lowest site, saddle of the hop, other site 1 and clean slab, the program warned in PBEsol that it couldn't confirm the electronic state as the lowest."]}, "run_times": ["r²SCAN+rVV10 relaxation of a bulk metal in the DFT code (2 atoms): 12 s on 8 vCPUs (AMD EPYC).", "r²SCAN+rVV10 relaxation of a clean slab (64 atoms): 1,138 s on 16 vCPUs (AMD EPYC).", "PBEsol relaxation of a bulk metal in the DFT code (2 atoms): 9 s on 8 vCPUs (AMD EPYC).", "PBEsol relaxation of a clean slab, 2 runs (64 atoms): 132 to 874 s each on 16 vCPUs (AMD EPYC).", "search for sites and paths on the learned potential PET-MAD-S v1.6.0 (65 atoms): 220 s on 8 vCPUs (AMD EPYC).", "PBEsol single points that steer the search in the DFT code, 4 runs (65 atoms): 25 to 29 s each on one H100.", "search for sites and paths on the learned potential PET-OMAD-S v1.0.0, corrected to the DFT points so far, 4 runs (65 atoms): 67 to 299 s each on 8 vCPUs (AMD EPYC).", "PBEsol points that settle a minimum, and its search for lower states, in the DFT code, 2 runs (65 atoms): 77 to 83 s each on one H100.", "PBEsol points that settle a saddle, and its search for lower states, in the DFT code (65 atoms): 87 s on one H100.", "PBEsol single point of a clean slab, with the search for lower states, in the DFT code (64 atoms): 888 s on 16 vCPUs (AMD EPYC).", "PBEsol states of a free atom in the DFT code (1 atoms): 23 s on 8 vCPUs (AMD EPYC).", "PBEsol single points for the adatom's vibrations in the DFT code, 2 runs (65 atoms): 30 to 34 s each on one H100.", "r²SCAN+rVV10 single point of a clean slab, with the search for lower states, in the DFT code (64 atoms): 842 s on 16 vCPUs (Intel Xeon).", "r²SCAN+rVV10 states of a free atom in the DFT code (1 atoms): 363 s on 8 vCPUs (AMD EPYC).", "r²SCAN+rVV10 points that settle a minimum, and its search for lower states, in the DFT code, 2 runs (65 atoms): 72 to 84 s each on one H100.", "r²SCAN+rVV10 points that settle a saddle, and its search for lower states, in the DFT code (65 atoms): 89 s on one H100.", "RPBE relaxation of a bulk metal in the DFT code (2 atoms): 9 s on 8 vCPUs (AMD EPYC).", "RPBE relaxation of a clean slab, 2 runs (64 atoms): 93 to 278 s each on 16 vCPUs (AMD EPYC).", "RPBE single point of a clean slab, with the search for lower states, in the DFT code (64 atoms): 273 s on 16 vCPUs (AMD EPYC).", "RPBE states of a free atom in the DFT code (1 atoms): 55 s on 8 vCPUs (AMD EPYC).", "RPBE points that settle a minimum, and its search for lower states, in the DFT code, 2 runs (65 atoms): 42 to 51 s each on one H100.", "RPBE points that settle a saddle, and its search for lower states, in the DFT code (65 atoms): 64 s on one H100."]}